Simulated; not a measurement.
{"formula": "NaMgAs", "space_group": "P4/nmm", "property": "electric field gradients and quadrupole couplings", "method": {"name": "r²SCAN", "program": "dft", "known_error": "In our tests on 74 crystals, 83 quadrupole couplings of various elements lay typically 10% from the measured ones, and within 25% four times in five, though small ones can be far off."}, "notes": ["The gradients are for atoms at rest. Vzz is the tensor's principal value of largest size. A coupling is the size of eQVzz/h, for the isotope's tabulated quadrupole moment Q (Stone, IAEA, INDC(NDS)-0833, 2021).", "The remaining notes are on the crystal's structure and ground state.", "The gap in r²SCAN is typically 20 to 30% too narrow, by our tests."], "values": {"sites": {"Na": {"Vzz_1e21_V_per_m2": -0.3, "asymmetry": 0.0, "isotope": "23Na", "quadrupole_coupling_size_MHz": 0.752, "highest_NQR_line_MHz": 0.376}, "Mg": {"Vzz_1e21_V_per_m2": 0.36, "asymmetry": 0.0, "isotope": "25Mg", "quadrupole_coupling_size_MHz": 1.71, "highest_NQR_line_MHz": 0.514}, "As": {"Vzz_1e21_V_per_m2": 0.66, "asymmetry": 0.0, "Vzz_axis": "along c (towards a neighbouring Na)", "isotope": "75As", "quadrupole_coupling_size_MHz": 4.93, "highest_NQR_line_MHz": 2.46}}}, "structure": {"origin_choice": 2, "cell": {"a": 4.393, "c": 7.111}, "sites": [["Na", "2c", 0.25, 0.25, 0.3674], ["Mg", "2a", 0.75, 0.25, 0], ["As", "2c", 0.25, 0.25, 0.7843]], "relaxed_in": "r²SCAN", "starting_structure": "a measured one from the Crystallography Open Database"}, "ground_state": {"method": "r²SCAN", "program": "dft", "energy_above_hull_meV_per_atom": 0, "magnetic_order": "none"}, "notes_on_the_results": {"notes": ["By Löwdin's projections, As's p orbital along the axis of Vzz holds 1.65 electrons, and the two across it 1.65 each on average. These counts move charge from anions to cations, so they compare only between sites with like neighbours, and to about 0.03 electron. In our tests an imbalance of under 0.2 electron followed the gradient poorly."]}, "run_times": {"this_property": ["r²SCAN single point with electric field gradients (6 atoms, 294 k-points): 5 s on 4 vCPUs (AMD EPYC).", "r²SCAN single point (6 atoms, 294 k-points): 4 s on 4 vCPUs (AMD EPYC).", "Together these used 36 vCPU-seconds."]}}